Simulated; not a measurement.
{"material": "amorphous Al₀.₉Y₀.₁O₁.₅ on GaN", "family": "amorphous insulators on GaN and silicon carbide", "design": {"channel": "GaN", "host": "Al", "guest": "Y", "share": 0.1, "nitrogen": 0}, "what": "one cell of amorphous Al₀.₉Y₀.₁O₁.₅", "formula": "Al43Y5O72", "method": "Quenched from the melt with the learned potential PET-MAD, which also gave the vibrations, and relaxed with its cell in r²SCAN (our DFT code). The gap with vibrations is from one snapshot, so its difference from the gap at rest is noisy. A gap is at Γ. It passes over one filled level for every 20 anions, and up to as many empty ones that are spread over fewer than ten atoms. Our DFT code is version 0.2.0, and VASP is version 6.6.1, in our patched build r10. PET-MAD gives forces in two ways, as the gradient of its energy and by a quicker direct prediction, which needn't agree with it. This cell was quenched with the gradient, and the glasses in the method's own check against measurements with the direct forces. The optical permittivity is from r²SCAN in VASP.", "check_against_measurements": {"summary": "Barriers for holes were compared with 18 photoemission values from three groups, mostly of simple oxides on GaN. A change of insulator within one group's values was 0.63 eV off, against 1.03 eV for predicting no change, but among the metal oxides alone it was hardly better than predicting no change. Barriers for electrons failed the same check (1.6 eV off, no better than no change), and oxynitrides, the interface's own dipole and the other properties are unchecked.", "properties": {"barrier for holes": {"bar": "missed, with an error in a change of 0.63 eV, where 0.5 was allowed and predicting no change gives 1.03", "least_change_taken_as_resolved": "0.65 eV"}}, "failed": {"barrier for electrons": "an error in a change of 1.63 eV, against a bar of 0.50 and 1.60 for predicting no change"}}, "known_limit": "Against 12 measured cases on GaN and SiC, ten of this method's conduction edges were within about 0.8 eV, as often high as low. MgO's was about 3 eV too low, and that of an oxide of Al and Ti 1.5 eV too high. So a change in the barrier for electrons between insulators was no better than predicting none.", "caveats": ["By our own rule, a cell is partly crystallised if its cations' strongest Bragg peak is over half a perfect crystal's. Glassy ones have 0.15 to 0.4 of it, and some lie between.", "The hybrid's gaps of these glasses can miss those of real films by about 2 eV either way. Silica's is 9.9 eV against a measured 8.9 (Afanas'ev and Stesmans, 2000), and MgO's barriers on GaN are 2.3 eV for holes and 0.1 for electrons, against a measured 1.2 and 2.8 (Supardan and colleagues, 2019)."], "quench_ps": 13.8, "partly_crystallised": false, "density_g_cm3": 3.46, "optical_permittivity_zz": 2.924, "gap_ev": {"r2scan": 4.717, "hse06": 5.767, "dielectric_dependent_pbe0": 7.427, "dielectric_dependent_pbe0_with_vibrations": 7.038}, "cations": {"Al": {"anions_around": 4.767, "median_bond_angstrom": 1.836}, "Y": {"anions_around": 7.8, "median_bond_angstrom": 2.342}}, "largest_force_left_ev_angstrom": 0.049, "structure_from_learned_potential": {"lattice_angstrom": [[11.019, 0.0, 0.0], [0.0, 11.019, 0.0], [0.0, 0.0, 11.019]], "sites_fractional": [["O", 0.4598, 0.6819, 0.4672], ["O", 0.9263, 0.4141, 0.7452], ["O", 0.1504, 0.1811, 0.3727], ["O", 0.4111, 0.1192, 0.3188], ["O", 0.9807, 0.0891, 0.8985], ["Al", 0.2622, 0.3618, 0.8729], ["Al", 0.7903, 0.3152, 0.7469], ["O", 0.8301, 0.1673, 0.7151], ["O", 0.7334, 0.7874, 0.2149], ["Y", 0.0817, 0.8524, 0.2583], ["O", 0.1693, 0.3896, 0.9995], ["O", 0.609, 0.0817, 0.5636], ["Al", 0.6517, 0.4422, 0.2287], ["O", 0.3096, 0.0945, 0.5467], ["Al", 0.7002, 0.2406, 0.0096], ["O", 0.7199, 0.0509, 0.3096], ["Al", 0.6024, 0.3647, 0.5994], ["O", 0.2727, 0.2661, 0.1784], ["O", 0.8928, 0.5306, 0.3762], ["Al", 0.4925, 0.5206, 0.4433], ["Al", 0.4961, 0.2673, 0.8358], ["Y", 0.2339, 0.9063, 0.6237], ["Al", 0.2201, 0.551, 0.618], ["Al", 0.7854, 0.4681, 0.0152], ["Al", 0.9497, 0.5136, 0.2125], ["O", 0.6516, 0.3876, 0.0633], ["O", 0.1853, 0.7716, 0.8426], ["O", 0.0422, 0.9772, 0.4423], ["Al", 0.3959, 0.2771, 0.2899], ["O", 0.9534, 0.7494, 0.4313], ["Y", 0.0003, 0.285, 0.9705], ["O", 0.8055, 0.319, 0.9166], ["O", 0.0923, 0.4338, 0.2568], ["Al", 0.0662, 0.118, 0.769], ["O", 0.6028, 0.7497, 0.6584], ["Al", 0.8802, 0.5698, 0.776], ["Y", 0.4167, 0.9579, 0.1758], ["O", 0.3009, 0.702, 0.6562], ["O", 0.4476, 0.0221, 0.7754], ["O", 0.7153, 0.7066, 0.4223], ["Al", 0.9882, 0.5965, 0.5112], ["Al", 0.7433, 0.0543, 0.662], ["Al", 0.5125, 0.6894, 0.9327], ["Al", 0.597, 0.7295, 0.3032], ["O", 0.1986, 0.3753, 0.5933], ["Al", 0.3015, 0.6525, 0.8231], ["O", 0.463, 0.6254, 0.7971], ["O", 0.9472, 0.696, 0.8532], ["O", 0.9137, 0.9529, 0.1961], ["O", 0.3318, 0.5147, 0.1437], ["Al", 0.3633, 0.671, 0.1319], ["O", 0.7988, 0.9362, 0.0038], ["Al", 0.6671, 0.9882, 0.443], ["Al", 0.1598, 0.1569, 0.2102], ["Al", 0.3204, 0.0562, 0.8677], ["O", 0.6281, 0.3399, 0.7584], ["O", 0.067, 0.6119, 0.6614], ["O", 0.7757, 0.5457, 0.1745], ["O", 0.5732, 0.559, 0.3098], ["O", 0.6812, 0.9695, 0.7767], ["Al", 0.0526, 0.3332, 0.657], ["Al", 0.0561, 0.7424, 0.7553], ["O", 0.3382, 0.2118, 0.8698], ["Al", 0.025, 0.1348, 0.46], ["O", 0.7987, 0.953, 0.5413], ["O", 0.3503, 0.7118, 0.9717], ["O", 0.9634, 0.6792, 0.2015], ["O", 0.5951, 0.1561, 0.9268], ["O", 0.3019, 0.3631, 0.3925], ["O", 0.845, 0.6186, 0.6232], ["Al", 0.1457, 0.4121, 0.4173], ["O", 0.2175, 0.0111, 0.2368], ["O", 0.5977, 0.5336, 0.5792], ["O", 0.5986, 0.9815, 0.1012], ["Al", 0.961, 0.0131, 0.0427], ["Al", 0.646, 0.9798, 0.9415], ["O", 0.3789, 0.5043, 0.5757], ["O", 0.2311, 0.7679, 0.1502], ["Al", 0.7471, 0.9522, 0.1733], ["O", 0.0421, 0.1685, 0.6149], ["O", 0.0315, 0.8611, 0.654], ["O", 0.939, 0.4484, 0.0663], ["O", 0.744, 0.3383, 0.3114], ["O", 0.5021, 0.3586, 0.2072], ["Al", 0.5492, 0.8821, 0.739], ["Al", 0.8373, 0.6881, 0.3164], ["O", 0.5104, 0.3548, 0.4632], ["Al", 0.7011, 0.6589, 0.5722], ["Al", 0.7933, 0.1878, 0.2739], ["Al", 0.433, 0.8355, 0.4577], ["Al", 0.85, 0.3646, 0.4403], ["O", 0.1156, 0.275, 0.8008], ["O", 0.0532, 0.8745, 0.0318], ["O", 0.1476, 0.5682, 0.4624], ["Al", 0.4747, 0.4465, 0.068], ["Al", 0.3561, 0.3419, 0.5495], ["O", 0.4486, 0.2556, 0.6604], ["O", 0.9989, 0.3902, 0.5076], ["Al", 0.2113, 0.4126, 0.1476], ["O", 0.562, 0.8361, 0.9006], ["O", 0.4602, 0.765, 0.2195], ["O", 0.0404, 0.1487, 0.1126], ["O", 0.29, 0.8931, 0.4196], ["O", 0.5616, 0.8872, 0.3799], ["Al", 0.9437, 0.8816, 0.5226], ["Al", 0.2765, 0.0596, 0.3916], ["O", 0.7719, 0.5747, 0.9004], ["O", 0.3102, 0.963, 0.9966], ["O", 0.759, 0.3499, 0.5706], ["Al", 0.4518, 0.0884, 0.6225], ["O", 0.1936, 0.024, 0.7758], ["O", 0.9016, 0.2074, 0.3908], ["Al", 0.2095, 0.8315, 0.9977], ["Al", 0.4662, 0.6409, 0.6371], ["Y", 0.8699, 0.7445, 0.0285], ["O", 0.5308, 0.5982, 0.0586], ["O", 0.7914, 0.1695, 0.1166], ["O", 0.4458, 0.9035, 0.6026], ["O", 0.4302, 0.3934, 0.925], ["O", 0.2447, 0.5054, 0.7884]]}, "structure_after_r2scan": {"lattice_angstrom": [[11.188, 0.223, -0.078], [0.223, 10.689, -0.015], [-0.078, -0.015, 11.069]], "sites_fractional": [["O", 0.4447, 0.6799, 0.4695], ["O", 0.9234, 0.41, 0.7541], ["O", 0.1455, 0.1993, 0.3771], ["O", 0.415, 0.1159, 0.3082], ["O", 0.9961, 0.0899, 0.9015], ["Al", 0.2662, 0.3625, 0.8739], ["Al", 0.791, 0.3104, 0.7491], ["O", 0.8318, 0.1559, 0.7241], ["O", 0.7356, 0.7939, 0.2187], ["Y", 0.0839, 0.8533, 0.2543], ["O", 0.1724, 0.3992, 0.997], ["O", 0.609, 0.0778, 0.5699], ["Al", 0.6505, 0.4438, 0.2282], ["O", 0.3313, 0.1392, 0.5297], ["Al", 0.7035, 0.2377, 0.0111], ["O", 0.7177, 0.0509, 0.3156], ["Al", 0.6012, 0.3562, 0.6003], ["O", 0.2723, 0.2664, 0.1774], ["O", 0.8917, 0.5277, 0.3723], ["Al", 0.4827, 0.5126, 0.4395], ["Al", 0.5011, 0.2684, 0.8352], ["Y", 0.2198, 0.8934, 0.6104], ["Al", 0.2213, 0.5442, 0.6135], ["Al", 0.78, 0.4717, 0.0163], ["Al", 0.9471, 0.513, 0.2109], ["O", 0.6512, 0.388, 0.0636], ["O", 0.1765, 0.762, 0.8491], ["O", 0.0495, 0.9734, 0.4513], ["Al", 0.4006, 0.2789, 0.2865], ["O", 0.9499, 0.7465, 0.4371], ["Y", 0.0062, 0.2991, 0.9611], ["O", 0.8077, 0.3169, 0.924], ["O", 0.0911, 0.4301, 0.2518], ["Al", 0.0727, 0.1148, 0.7689], ["O", 0.5949, 0.7475, 0.6516], ["Al", 0.8647, 0.5703, 0.7796], ["Y", 0.417, 0.9677, 0.1632], ["O", 0.2936, 0.701, 0.6565], ["O", 0.4584, 0.0241, 0.7817], ["O", 0.7135, 0.701, 0.4205], ["Al", 0.9881, 0.5858, 0.5103], ["Al", 0.7437, 0.0469, 0.6669], ["Al", 0.5145, 0.6831, 0.9299], ["Al", 0.5997, 0.7329, 0.2992], ["O", 0.1984, 0.3673, 0.5855], ["Al", 0.302, 0.6507, 0.8219], ["O", 0.4619, 0.6239, 0.7933], ["O", 0.9421, 0.6906, 0.8526], ["O", 0.9151, 0.9602, 0.1982], ["O", 0.3347, 0.5153, 0.144], ["Al", 0.3721, 0.6732, 0.1297], ["O", 0.8002, 0.9385, 0.0033], ["Al", 0.667, 0.9867, 0.4461], ["Al", 0.1519, 0.1704, 0.2115], ["Al", 0.3247, 0.0533, 0.8613], ["O", 0.6331, 0.3432, 0.7611], ["O", 0.067, 0.6041, 0.6582], ["O", 0.7722, 0.5435, 0.1741], ["O", 0.5667, 0.5594, 0.311], ["O", 0.6846, 0.9573, 0.7772], ["Al", 0.0555, 0.3376, 0.6585], ["Al", 0.0518, 0.7327, 0.7586], ["O", 0.3428, 0.2117, 0.8703], ["Al", 0.0281, 0.1369, 0.4632], ["O", 0.8, 0.951, 0.5416], ["O", 0.3533, 0.7135, 0.9684], ["O", 0.9613, 0.6817, 0.2068], ["O", 0.6023, 0.156, 0.9243], ["O", 0.3079, 0.3707, 0.3859], ["O", 0.8378, 0.6144, 0.6254], ["Al", 0.149, 0.4016, 0.4139], ["O", 0.2121, 0.0203, 0.2403], ["O", 0.5928, 0.5283, 0.5734], ["O", 0.5984, 0.9831, 0.0979], ["Al", 0.962, 0.0208, 0.0462], ["Al", 0.6468, 0.9772, 0.9395], ["O", 0.3776, 0.4944, 0.5757], ["O", 0.2347, 0.7672, 0.149], ["Al", 0.7481, 0.9636, 0.1708], ["O", 0.0414, 0.1693, 0.6174], ["O", 0.0267, 0.8603, 0.6612], ["O", 0.9384, 0.4694, 0.0555], ["O", 0.7414, 0.3396, 0.3162], ["O", 0.5066, 0.3527, 0.2046], ["Al", 0.5496, 0.8789, 0.7408], ["Al", 0.8383, 0.6936, 0.3211], ["O", 0.5107, 0.341, 0.462], ["Al", 0.6954, 0.6527, 0.5685], ["Al", 0.7931, 0.1855, 0.2805], ["Al", 0.4345, 0.84, 0.4613], ["Al", 0.8471, 0.3668, 0.444], ["O", 0.1221, 0.276, 0.7989], ["O", 0.054, 0.8749, 0.0382], ["O", 0.1455, 0.5645, 0.4583], ["Al", 0.4755, 0.4423, 0.069], ["Al", 0.3569, 0.3203, 0.5446], ["O", 0.459, 0.2579, 0.67], ["O", 0.9937, 0.3978, 0.5147], ["Al", 0.2128, 0.4199, 0.1458], ["O", 0.5637, 0.8314, 0.9012], ["O", 0.4627, 0.7738, 0.217], ["O", 0.0312, 0.1652, 0.1158], ["O", 0.2924, 0.9061, 0.4239], ["O", 0.5619, 0.8854, 0.3881], ["Al", 0.9445, 0.8817, 0.5264], ["Al", 0.2841, 0.0715, 0.387], ["O", 0.758, 0.582, 0.901], ["O", 0.3022, 0.9655, 0.9915], ["O", 0.7587, 0.343, 0.5729], ["Al", 0.4545, 0.0883, 0.6264], ["O", 0.2062, 0.0223, 0.7598], ["O", 0.9036, 0.2072, 0.393], ["Al", 0.2079, 0.8303, 0.9976], ["Al", 0.462, 0.6336, 0.6336], ["Y", 0.8739, 0.743, 0.0303], ["O", 0.5273, 0.5977, 0.0627], ["O", 0.7824, 0.1574, 0.1245], ["O", 0.434, 0.9122, 0.6059], ["O", 0.4321, 0.3955, 0.9256], ["O", 0.2485, 0.5017, 0.7837]]}, "run_times": ["r²SCAN and HSE06 on the channel's crystal in our DFT code (4 atoms): 11 s on 16 vCPUs (Intel Xeon).", "melt and quench of the insulator on the channel with PET-MAD, 10 runs (302 atoms): 955 to 2,778 s each on 16 vCPUs (AMD EPYC, Intel Xeon).", "r²SCAN relaxation of the stack in our DFT code, 10 runs (392 atoms): 277 to 527 s each on 16 vCPUs (AMD EPYC, Intel Xeon).", "melt, quench and vibrations of the glass with PET-MAD, on its energy's gradient, 6 runs (120 atoms): 4,502 to 6,477 s each on 4 vCPUs (AMD EPYC).", "r²SCAN relaxation of the glass in our DFT code, 6 runs (120 atoms): 83 to 500 s each on 16 vCPUs (AMD EPYC, Intel Xeon).", "levels of the glass in our DFT code, once with HSE06 and twice with dielectric-dependent PBE0, 6 runs (120 atoms): 126 to 377 s each on 16 vCPUs (AMD EPYC, Intel Xeon)."]}